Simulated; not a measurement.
{"formula": "Rb3Bi2NpSe6", "space_group": "C2/m", "property": "band gap", "method": {"name": "HSE06, without phonons or spin–orbit coupling", "program": "dft", "known_error": "We have no test on such magnets, and in our tests on four magnetic dioxides of actinides HSE06 missed the measured gap by 0.3 eV on average."}, "notes": ["Whether the gap is direct is judged in the zone of the magnetic cell, which is twice as large as the crystal's primitive cell and folds its bands.", "Spin–orbit coupling, which is left out, may narrow this gap.", "In our tests on 266 insulators with bismuth, it took 0.45 eV off the gap in the median, and up to 1.7.", "HSE06 with spin–orbit coupling isn't set up here for magnets.", "The remaining notes are on the crystal's structure and ground state.", "A partly filled 5f shell has several states in r²SCAN, and a calculation can end in one that is up to 0.1 eV per atom above the lowest, with another gap and another ranking of the magnetic orders.", "The ground state's moments on neptunium are the spins alone, without the orbital moments that spin–orbit coupling brings. The real moments on neptunium, and their order, may be quite different, or they may vanish.", "r²SCAN puts the filled 5f levels of neptunium too high and the empty ones too low, so the real gap may be much wider than r²SCAN's.", "The ground state's band edges weren't searched for again with spin–orbit coupling, so its gap with that may be too wide. The ground state's two gaps alone don't show whether spin–orbit coupling has inverted the bands.", "r²SCAN+rVV10 can choose the wrong magnetic order, or give one to a crystal that really has none."], "values": {"band_gap_eV": 2.11, "gap_type": "indirect", "least_direct_gap_eV": 2.16, "band_gap_with_spin_orbit_eV": null}, "structure": {"cell": {"a": 7.452, "b": 12.906, "c": 8.309, "beta": 107.39}, "sites": [["Rb", "2a", 0, 0, 0], ["Rb", "4g", 0, 0.3328, 0], ["Bi", "4h", 0, 0.1666, 0.5], ["Np", "2d", 0, 0.5, 0.5], ["Se", "4i", 0.2351, 0, 0.7046], ["Se", "8j", 0.2347, 0.3335, 0.7044]], "relaxed_in": "r²SCAN+rVV10", "starting_structure": "a calculated one from the Alexandria database"}, "ground_state": {"method": "r²SCAN+rVV10", "program": "dft", "energy_above_hull_meV_per_atom": 0, "band_gap_eV": 1.19, "band_gap_with_spin_orbit_eV": 0.46, "magnetic_order": "antiferromagnetic"}, "run_times": {"this_property": ["HSE06 single point with band energies, 2 runs (24 atoms, 12 k-points, bands at 6 k-points, spin-polarised): 16 to 27 min each on 32 vCPUs (Intel Xeon).", "PBEsol+U single point, with its SCF unconverged (24 atoms, 4 k-points, spin-polarised): 2.8 min on 4 vCPUs (Intel Xeon).", "PBEsol+U single point, 2 runs (24 atoms, 4 k-points, spin-polarised): 30 s to 4.5 min each on 4 vCPUs (Intel Xeon).", "PBEsol+U search for the lowest filling of the orbitals (24 atoms, 4 k-points, spin-polarised, light settings): 18 min on 4 vCPUs (Intel Xeon).", "Together these used 25 vCPU-hours."]}}